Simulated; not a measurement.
{"formula": "AuAsOS", "space_group": "P2_1", "property": "point defect", "of": {"defect": "interstitial H"}, "method": {"name": "HSE06 supercell at one k-point, with the atoms held where r²SCAN left them after a search in PBEsol, and corrected for its size", "program": "VASP 6.6.1, with our DFT code for the band gap and the permittivities, and pydefect 0.10.1 for the correction"}, "notes": ["Charges from +1 to −1 were calculated, in a supercell of 64 atoms whose images lie 11.3 Å apart. There, at one mean-value k-point, away from Γ, VASP relaxed 13 defect structures with PBEsol, and then, with r²SCAN, the best at each charge that the defect held. A relaxation stops, often at its first step in the second functional, once it is predicted to gain under 4 meV more in the first or 8 meV in the second, and that gain is counted. One that runs out of steps may have up to 50 meV left. The size correction (after Kumagai and Oba) uses a static permittivity of 6.1 to 8.6 by axis.", "Only its likeliest places were calculated, so a lower one may have been missed. Only the nearest neighbours are listed, so longer bonds may be left out.", "The remaining notes are on the crystal's structure and ground state.", "In our tests on compounds of Rh, Ir, Pd, Pt or Au with oxygen or a halogen, the gap in r²SCAN was typically 30 to 50% narrower than HSE06's, which may itself be too wide.", "With spin–orbit coupling a gap in r²SCAN is usually too narrow, so it needn't be nearer the real one than the gap without."], "caution": "Some of these results are doubtful; see the notes after them.", "structure": {"cell": {"a": 6.607, "b": 4.559, "c": 12.325, "beta": 98.16}, "sites": [["Au", "2a", 0.0544, 0, 0.1866], ["Au", "2a", 0.3406, 0.2102, -0.0003], ["As", "2a", 0.0335, 0.7502, 0.5926], ["As", "2a", 0.452, 0.3899, 0.7046], ["O", "2a", 0.0804, -0.077, 0.466], ["O", "2a", 0.2971, 0.6286, 0.6151], ["S", "2a", 0.2229, 0.2003, 0.8141], ["S", "2a", 0.3598, 0.2465, 0.1874]], "relaxed_in": "r²SCAN", "starting_structure": "a calculated one from the Open Quantum Materials Database"}, "values": {"host_band_gap_eV": 2.87, "stable_charges": [1, -1], "further_charges_may_be_stable": true, "transition_levels": [{"charges": "+1/-1", "above_valence_band_eV": 1.68, "below_conduction_band_eV": 1.19}]}, "ground_state": {"method": "r²SCAN", "program": "our DFT code", "energy_above_hull_meV_per_atom": 65, "magnetic_order": "none"}, "notes_on_the_results": {"notes": ["VASP then ran HSE06 on four of the defect's structures and on the perfect cell, with the atoms held. Those are the states that were stable in r²SCAN or might become so, and the hybrid hasn't tested any other charge. The valence-band top is the perfect cell's highest level, moved by r²SCAN's step from its k-point to the true top, and the gap of 2.9 eV is HSE06's by our DFT code. These values leave out spin–orbit coupling, which narrows the ground state's gap by 0.14 eV.", "As the Fermi level rises through the gap, the defect's charge goes from +1 to −1. (+1/−1) lies 1.68 eV above the valence-band top and 1.19 eV below the conduction-band bottom. It takes more than one electron at once, but there the charge 0 lies 0.10 eV higher, so near that a negative U isn't shown.", "Counting from the valence-band top, the study from r²SCAN's energies, in the same gap, has (+1/0) at 1.52 eV; (0/−1) at 1.61 eV. That study's energy at a charge of 0 isn't plain r²SCAN's, whose self-interaction tends to spread a carrier. The trapped electron's energy is taken from its orbital, as calculated in the same structure without that carrier. Not all of that study's levels are settled.", "At a charge of +1, it has 1 O at 0.98 Å. At a charge of −1, it has 1 As at 1.56 Å.", "With self-interaction taken out, the study in r²SCAN traps an electron 1.35 eV from the conduction-band bottom, at a charge of 0. Methods can differ by half an eV or more on such a carrier, even on one structure.", "At a charge of −1 at least one starting structure didn't settle, or rearranged the whole cell, and is left out.", "HSE06 often makes so wide a gap too narrow, by a few tenths of an eV or, in the widest, by over 2 eV, so levels may lie further from one edge or both than is given, and one just inside the true gap may be missed.", "The remaining notes are on the crystal's structure and ground state.", "The crystal's relaxation moved far from the starting structure."], "on_the_method": {"known_error": "This sort of defect wasn't checked systematically, but donors' levels deeper than 0.1 eV were 0.3 eV from measured ones on average, and anion vacancies' 0.5 eV."}}, "run_times": {"this_property": ["Our DFT code, r²SCAN single point (16 atoms, 32 k-points): 29 s on 4 vCPUs (Intel Xeon).", "Our DFT code, HSE06 single point with band energies (16 atoms, 32 k-points, bands at 6 k-points): 2.5 min on 16 vCPUs (AMD EPYC).", "Our DFT code, r²SCAN single point with band energies (16 atoms, 70 k-points, bands at 4 k-points): 69 s on 4 vCPUs (Intel Xeon).", "Our DFT code, r²SCAN DFPT Γ-point phonons, permittivity and Born charges with their ground state (16 atoms, 40 k-points, further k-points of its own for the field's response): 53 s on 16 vCPUs (AMD EPYC).", "pydefect, finite-size charge corrections, 22 runs: 2 to 5 s each on 4 vCPUs, summing to 63 s.", "Its runs, timed or not, include those on the perfect crystal, and the semilocal search for the defect's structures."]}}